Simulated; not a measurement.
{"formula": "Sr2CrN3", "space_group": "P-1", "property": "Seebeck coefficient against doping and temperature", "of": {"carriers": "holes"}, "method": {"name": "Boltzmann equation at a constant relaxation time, on HSE06's bands with spin–orbit coupling, as our own script fitted them to its levels and r²SCAN's", "program": "The DFT code and BoltzTraP2 26.3.1", "known_error": "In our tests on 16 doped crystals with gaps under 1 eV in r²SCAN, it missed 66 measured coefficients by 20 μV/K in the median, and nine in ten by under 70."}, "notes": ["BoltzTraP2 interpolated the bands from 374 k-points that symmetry leaves distinct, and misses further points near the edges by about 1 meV.", "Each mass is that of one parabolic band with as many holes and the same conductivity or Seebeck coefficient.", "The values without an axis are for grains of all orientations side by side. In so low a symmetry the axes are the conductivity's principal ones, which are found anew at each doping and temperature.", "While one sign of carrier conducts, the coefficient depends on how the relaxation time changes with energy, and not on its length. The second set of values has scattering in proportion to the density of states, which in doped crystals missed measurements by more, nearly always falling short, and sometimes had the wrong sign.", "The highest power factor is sought among the dopings of 10¹⁷ to 10²¹ per cm³ that give the coefficient the carriers' own sign, and leave the Fermi level within 0.5 eV of the gap.", "Doping only moves the Fermi level in the static crystal's bands, which is crude at 10²¹ per cm³. Phonon drag and polarons are left out, and whether the crystal can be so doped or so heated isn't calculated."], "values": {"net_doping_per_cm3": [1e+18, 1e+19, 1e+20, 1e+21], "seebeck_coefficient_microvolt_per_K": {"300 K": [718, 519, 322, 129], "600 K": [764, 565, 367, 165], "900 K": [779, 580, 382, 178]}, "seebeck_coefficient_with_scattering_by_density_of_states_microvolt_per_K": {"300 K": [674, 476, 281, 105], "600 K": [742, 544, 345, 148], "900 K": [766, 567, 368, 166]}, "seebeck_coefficient_by_axis_microvolt_per_K": {"best conducting": {"300 K": [717, 518, 321, 126], "600 K": [759, 561, 362, 159], "900 K": [774, 576, 377, 172]}, "second": {"300 K": [712, 514, 316, 123], "600 K": [759, 561, 362, 161], "900 K": [777, 578, 380, 177]}, "third": {"300 K": [730, 532, 335, 150], "600 K": [787, 589, 390, 189], "900 K": [798, 599, 400, 195]}}, "conductivity_over_relaxation_time_1e18_per_ohm_m_s": {"300 K": [0.0094, 0.094, 0.92, 8.1], "600 K": [0.0065, 0.065, 0.64, 5.7], "900 K": [0.0048, 0.048, 0.47, 4.2]}, "conductivity_over_relaxation_time_by_axis_1e18_per_ohm_m_s": {"best conducting": {"300 K": [0.018, 0.18, 1.7, 15], "600 K": [0.012, 0.12, 1.2, 10], "900 K": [0.0085, 0.085, 0.84, 7.5]}, "second": {"300 K": [0.0068, 0.068, 0.67, 5.7], "600 K": [0.0046, 0.045, 0.45, 3.9], "900 K": [0.0033, 0.033, 0.32, 2.9]}, "third": {"300 K": [0.0038, 0.038, 0.37, 3.4], "600 K": [0.0031, 0.031, 0.31, 2.9], "900 K": [0.0025, 0.025, 0.25, 2.3]}}, "fermi_level_below_the_valence_band_top_eV": {"300 K": [-0.16, -0.1, -0.04, 0.04], "600 K": [-0.37, -0.25, -0.13, 0.0], "900 K": [-0.6, -0.42, -0.24, -0.05]}, "conductivity_mass_in_electron_masses": {"300 K": [3.0, 3.0, 3.0, 3.5], "600 K": [4.3, 4.3, 4.4, 4.9], "900 K": [5.9, 5.9, 6.0, 6.7]}, "seebeck_mass_in_electron_masses": {"300 K": [5.7, 5.7, 5.6, 5.0], "600 K": [4.1, 4.1, 4.0, 3.5], "900 K": [3.0, 3.0, 3.0, 2.6]}, "highest_power_factor_over_relaxation_time_1e10_W_per_m_K2_s": {"300 K": 15, "600 K": 16, "900 K": 14}, "doping_at_that_power_factor_per_cm3": {"300 K": 5e+20, "600 K": 7e+20, "900 K": 8e+20}, "seebeck_coefficient_at_that_power_factor_microvolt_per_K": {"300 K": 180, "600 K": 196, "900 K": 202}, "gap_of_these_bands_eV": 1.94}, "structure": {"cell": {"a": 5.716, "b": 5.952, "c": 6.644, "alpha": 72.94, "beta": 67.99, "gamma": 64.38}, "sites": [["Sr", "2i", 0.0839, 0.1851, 0.1699], ["Sr", "2i", 0.3416, 0.557, 0.3032], ["Cr", "2i", 0.3617, 0.0575, 0.6819], ["N", "2i", 0.1327, 0.3542, 0.7372], ["N", "2i", 0.3089, 0.9163, 0.4923], ["N", "2i", 0.4003, 0.8377, 0.909]], "relaxed_in": "r²SCAN", "starting_structure": "a measured one from the Crystallography Open Database"}, "ground_state": {"method": "r²SCAN", "program": "dft", "energy_above_hull_meV_per_atom": 0, "magnetic_order": "none"}, "notes_on_the_results": {"notes": ["The bands are r²SCAN's, corrected by a fit to HSE06's own levels at 45 k-points. Near the edges the fit misses a point that is left out of it by about 6 meV, on average.", "The bands have a gap of 1.94 eV, against a gap of 0.94 eV in r²SCAN with spin–orbit coupling.", "Within 0.3 eV of their top, the valence bands have maxima at a point near k = (0.17, 0.4, −0.07) (2 valleys) and at the zone-boundary point k = (0.5, 0, 0.5) (one valley). Here k is in the reciprocal axes of the conventional cell. Valleys with a barrier of under 15 meV between them count as one.", "The remaining notes are on the crystal's structure and ground state.", "At its size, the gap in r²SCAN is typically 20 to 40% too narrow, by our tests, and can be under half the real one."]}, "run_times": {"this_property": ["r²SCAN+SOC single point with band energies, 6 runs (12 atoms, 100 k-points): from 18 s (bands at 14 k-points) to 44 s (bands at 101 k-points) on 16 vCPUs (AMD EPYC), summing to 3.0 min.", "Gaussian-process model of a hybrid's correction to the bands, 3 runs: 1 s each on 4 vCPUs (Intel Xeon), summing to 3 s.", "HSE06+SOC single point with band energies, 2 runs (12 atoms, 3×3×3 k-mesh, light settings): 80 s (bands at 18 k-points) and 91 s (bands at 13 k-points) on 16 vCPUs (AMD EPYC).", "BoltzTraP2, band interpolation and Boltzmann transport (12 atoms, 6 bands, 374 irreducible k-points): 4 s on 4 vCPUs (Intel Xeon).", "BoltzTraP2, band interpolation and search for valleys (12 atoms, 6 bands, 374 irreducible k-points): 2 s on 4 vCPUs (Intel Xeon).", "Together these used 94 vCPU-minutes."]}}